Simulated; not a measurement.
{"subject": "Diffusion of Si along the Σ11 (113)[1-10] symmetric tilt boundary of Ag (fcc)", "series": ["Solutes and the host's own atoms diffusing along the Σ11 (113)[1-10] symmetric tilt boundary of Ag (fcc), in which the moving element changes", "Diffusion of Si along grain boundaries of Ag (fcc), in which the boundary changes", "Diffusion of Si along the Σ11 (113)[1-10] symmetric tilt boundary of metals, in which the host changes"], "method": "Plane-wave PAW r²SCAN, at a cutoff of 420 eV, with no spin–orbit coupling, zero-point energy, tunnelling or entropy. The periodic cell has 110 sites and one defect, 8.7 Å from its images. Its size is fixed, as are the atoms at its second boundary, 13.8 Å away. The perfect crystal's cell has 108 sites, and meshes that are about as dense. A learned potential proposed the defect's forms and the hops between them, some of several atoms at once, within about 4.5 Å of the boundary. An optimiser of ours then relaxed on r²SCAN's forces the forms that might be lowest, and the forms and saddles of the lowest routes, aiming at 0.03 eV/Å, on 6 k-points and with a Gaussian smearing of 0.25 eV. Those runs had no spin. It passed by those of the host's hops that the potential, corrected by the case's DFT results, put about 0.3 eV or more under their route's top. Hops in which atoms pass from site to site in a ring round the cell were left out. Each relaxed hop was traced from end to end, in steps that move no atom by more than about 1 Å, so a short one may have no points but its ends and its top. No frequencies were calculated. Each energy is a single point on 30 k-points, with a search for lower electronic states, extrapolated from a smearing of 0.15 eV. There the program solves a few k-points and interpolates to the rest, and the search's trials take a coarser mesh. The other methods are such single points on r²SCAN's deciding structures, on 30 k-points, scaled to their own volume of Ag: PBEsol (330 eV, lengths × 0.9869) and RPBE (330 eV, lengths × 1.0255). Lengths, charges and moments are r²SCAN's. A route is a chain of hops that carries Si on without end, at least partly along the named direction, and its migration barrier is its highest point over that defect's lowest form. A guest and its vacancy or extra atom travel together, within about half the cell's width, so routes on which they part are left out. Each activation energy counts from the lowest state in its own cell, so where the boundary binds the mover it can have a higher one than the crystal and still carry more. An activation energy adds the cost of forming that defect from the lowest state of Si in the same cell, with the host's atoms taken from or given to the perfect crystal.", "known_errors": "In random cases without a gap, a second search, twice as hard and on another potential, changed the easiest direction's value by 0.03 eV on average (2% of the mean value), and by over 0.1 eV in 4 of 32, and the other direction's by 0.02 eV on average (1% of the mean value), and by over 0.1 eV in 3 of 32. In tests, mostly of metals' grain boundaries, a new search in a cell of about twice the area changed the easiest direction's value by 0.15 eV on average (8% of the mean value), and by over 0.1 eV in 7 of 12, and the other direction's by 0.13 eV on average (6% of the mean value), and by over 0.1 eV in 3 of 11. One ordered boundary or interface at 0 K isn't a real one, which is more disordered and has many routes.", "lab_check": "This sort missed its lab check, of activation energies in metals. Differences between guests in one metal were off by 0.41 eV, or 148% of their measured size. Differences between metals' self-diffusion were off by 0.50 eV, or 54% of their measured size. Most guests' measurements are of the triple product, which includes segregation, and were compared with the route's top over the guest in the perfect crystal. The median of three of our higher-energy boundaries stood for a polycrystal. Each was taken in its easiest direction, though a real polycrystal needs the harder ones too.", "clean_boundary": {"method": "r²SCAN", "crystal": "fcc", "sigma": 11, "disorientation_deg": 50.48, "energy_J_m2": 0.181, "excess_volume_A": 0.16, "work_of_separation_J_m2": 1.95, "roomiest_hole_radius_A": 2.21, "roomiest_hole_radius_in_the_bulk_A": 2.05, "repeat_in_coincidence_cells": 1, "found_by": "A search of 4,305 trials on interatomic potentials, ranked by the learned PET-MAD, varied the grains' slide, the boundary's number of atoms and its repeat, at the crystal's composition. r²SCAN relaxed the lowest candidates, and this is the lowest of those that ended soundly, or the simplest that ties with it."}, "in_the_perfect_crystal": [{"defect": "Si on a site", "searched": {"PET-MAD": {"starts": 5, "forms": 1}, "r²SCAN": {"forms": 1}}, "forms": [{"form": "A", "Si": {"neighbours_A": {"Ag": [2.87, 2.87, 2.87, 2.87, 2.87, 2.87, 2.87, 2.88, 2.88, 2.88, 2.88, 2.88]}, "next_atom_beyond_those_A": 4.12, "Voronoi_volume_A3": 16.8, "from_the_nearest_Ag_site_A": 0.0, "Bader_charge_e": -0.01}, "over_the_lowest_form_eV": {"r²SCAN": 0.0}}], "lowest_form_over_the_lowest_state_of_Si_here_eV": {"r²SCAN": 0.0, "PBEsol": 0.0, "RPBE": 0.0}}, {"defect": "Si in place of Ag, with one Ag vacancy", "searched": {"PET-MAD": {"starts": 20, "forms": 5, "paths": 9}, "r²SCAN": {"forms": 3, "paths": 2}}, "forms": [{"form": "A", "Si": {"neighbours_A": {"Ag": [2.81, 2.81, 2.82, 2.82, 2.83, 2.86, 2.86, 2.87, 2.87, 2.88, 2.88]}, "next_atom_beyond_those_A": 4.1, "Voronoi_volume_A3": 17.4, "from_the_nearest_Ag_site_A": 0.02, "Bader_charge_e": -0.0}, "emptiest_Ag_site_before_it_was_emptied": {"neighbours_A": {"Ag": [2.9, 2.9, 2.9, 2.9, 2.9, 2.9, 2.9, 2.9, 2.9, 2.9, 2.9, 2.9]}, "next_atom_beyond_those_A": 4.11, "Voronoi_volume_A3": 17.3}, "nearest_atom_to_that_site_now_A": 2.8, "Si_to_that_A": 2.92, "over_the_lowest_form_eV": {"r²SCAN": 0.0}}, {"form": "B", "Si": {"neighbours_A": {"Ag": [2.82, 2.82, 2.82, 2.84, 2.86, 2.86, 2.88, 2.88, 2.91, 2.91, 2.92, 2.93]}, "next_atom_beyond_those_A": 4.12, "Voronoi_volume_A3": 16.7, "from_the_nearest_Ag_site_A": 0.08, "Bader_charge_e": -0.01}, "emptiest_Ag_site_before_it_was_emptied": {"neighbours_A": {"Ag": [2.9, 2.9, 2.9, 2.9, 2.9, 2.9, 2.9, 2.9, 2.9, 2.9, 2.9, 2.9]}, "next_atom_beyond_those_A": 4.11, "Voronoi_volume_A3": 17.3}, "nearest_atom_to_that_site_now_A": 2.86, "Si_to_that_A": 4.03, "over_the_lowest_form_eV": {"r²SCAN": 0.05}}, {"form": "C", "Si": {"neighbours_A": {"Ag": [2.85, 2.86, 2.87, 2.87, 2.87, 2.87, 2.88, 2.88, 2.88, 2.88, 2.88, 2.89]}, "next_atom_beyond_those_A": 4.1, "Voronoi_volume_A3": 16.8, "from_the_nearest_Ag_site_A": 0.02, "Bader_charge_e": -0.01}, "emptiest_Ag_site_before_it_was_emptied": {"neighbours_A": {"Ag": [2.9, 2.9, 2.9, 2.9, 2.9, 2.9, 2.9, 2.9, 2.9, 2.9, 2.9, 2.9]}, "next_atom_beyond_those_A": 4.11, "Voronoi_volume_A3": 17.3}, "nearest_atom_to_that_site_now_A": 2.84, "Si_to_that_A": 6.48, "over_the_lowest_form_eV": {"r²SCAN": 0.1}}], "lowest_form_over_the_lowest_state_of_Si_here_eV": {"r²SCAN": 0.74, "PBEsol": 0.9, "RPBE": 0.59}, "main_hops": [{"hop": 1, "between_forms": ["A", "A"], "atoms_that_move_A": [["Ag", 2.7]], "Ag_at_the_top": {"neighbours_A": {"Si": [2.53], "Ag": [2.68, 2.71, 2.77, 2.98, 2.98]}, "next_atom_beyond_those_A": 3.3, "Voronoi_volume_A3": 21.5, "Bader_charge_e": -0.01}, "top_over_its_two_ends_eV": {"r²SCAN": [0.38, 0.38]}, "top_over_the_lowest_form_eV": {"r²SCAN": 0.38}}, {"hop": 2, "between_forms": ["A", "A"], "atoms_that_move_A": [["Si", 2.94]], "Si_at_the_top": {"neighbours_A": {"Ag": [2.53, 2.53, 2.53, 2.53]}, "next_atom_beyond_those_A": 3.16, "Voronoi_volume_A3": 20.6, "Bader_charge_e": 0.21}, "top_over_its_two_ends_eV": {"r²SCAN": [0.42, 0.42]}, "top_over_the_lowest_form_eV": {"r²SCAN": 0.42}}], "lowest_route_in_any_direction": {"hops_in_a_repeat": 4, "repeat_A": 2.9, "highest_hop": 2, "migration_barrier_eV": {"r²SCAN": 0.42, "PBEsol": 0.47, "RPBE": 0.38}}}, {"defect": "Si as an interstitial, or on a site beside an interstitial Ag atom", "searched": {"PET-MAD": {"starts": 42, "forms": 2, "paths": 52}, "r²SCAN": {"forms": 1, "paths": 1, "further_tops_looked_at": 11}}, "forms": [{"form": "A", "Si": {"neighbours_A": {"Ag": [2.33, 2.39, 2.39, 2.39, 2.4, 2.5]}, "next_atom_beyond_those_A": 3.31, "Voronoi_volume_A3": 13.5, "from_the_nearest_Ag_site_A": 1.72, "Bader_charge_e": 0.58}, "over_the_lowest_form_eV": {"r²SCAN": 0.0}}], "lowest_form_over_the_lowest_state_of_Si_here_eV": {"r²SCAN": 1.54, "PBEsol": 1.82, "RPBE": 1.19}, "main_hops": [{"hop": 1, "between_forms": ["A", "A"], "atoms_that_move_A": [["Si", 2.95]], "Si_at_the_top": {"neighbours_A": {"Ag": [2.26, 2.26, 2.56, 2.56, 2.56, 2.56]}, "next_atom_beyond_those_A": 3.2, "Voronoi_volume_A3": 14.0, "Bader_charge_e": 0.57}, "top_over_its_two_ends_eV": {"r²SCAN": [0.48, 0.48]}, "top_over_the_lowest_form_eV": {"r²SCAN": 0.48}}], "lowest_route_in_any_direction": {"hops_in_a_repeat": 2, "repeat_A": 2.9, "highest_hop": 1, "migration_barrier_eV": {"r²SCAN": 0.48, "PBEsol": 0.55, "RPBE": 0.43}}}], "at_the_boundary": [{"defect": "Si on a site", "searched": {"PET-MAD": {"starts": 20, "forms": 4}, "r²SCAN": {"forms": 3}}, "forms": [{"form": "A", "Si": {"height_A": 1.46, "neighbours_A": {"Ag": [2.64, 2.77, 2.77, 2.78, 2.79, 2.79, 2.85, 2.85, 2.99, 3.05, 3.05]}, "next_atom_beyond_those_A": 3.99, "Voronoi_volume_A3": 16.9, "from_the_nearest_Ag_site_A": 0.09, "Bader_charge_e": 0.04}, "over_the_lowest_form_eV": {"r²SCAN": 0.0}}], "lowest_form_over_the_lowest_state_of_Si_here_eV": {"r²SCAN": 0.0, "PBEsol": 0.0, "RPBE": 0.0}}, {"defect": "Si in place of Ag, with one Ag vacancy", "searched": {"PET-MAD": {"starts": 89, "forms": 60, "paths": 135}, "r²SCAN": {"forms": 15, "paths": 10, "further_tops_looked_at": 6}}, "forms": [{"form": "A", "Si": {"height_A": 1.46, "neighbours_A": {"Ag": [2.61, 2.7, 2.75, 2.76, 2.77, 2.78, 2.79, 2.97, 3.01, 3.05]}, "next_atom_beyond_those_A": 3.96, "Voronoi_volume_A3": 17.8, "from_the_nearest_Ag_site_A": 0.12, "Bader_charge_e": 0.06}, "emptiest_Ag_site_before_it_was_emptied": {"height_A": 1.37, "neighbours_A": {"Ag": [2.74, 2.86, 2.87, 2.87, 2.88, 2.88, 2.9, 2.9, 2.95, 2.97, 2.97]}, "next_atom_beyond_those_A": 3.99, "Voronoi_volume_A3": 17.8}, "nearest_atom_to_that_site_now_A": 2.54, "Si_to_that_A": 2.95, "over_the_lowest_form_eV": {"r²SCAN": 0.0}}, {"form": "B", "Si": {"height_A": 1.41, "neighbours_A": {"Ag": [2.6, 2.73, 2.78, 2.79, 2.81, 2.82, 2.84, 2.87, 2.98, 2.98, 3.07]}, "next_atom_beyond_those_A": 4.01, "Voronoi_volume_A3": 16.7, "from_the_nearest_Ag_site_A": 0.09, "Bader_charge_e": 0.04}, "emptiest_Ag_site_before_it_was_emptied": {"height_A": 1.37, "neighbours_A": {"Ag": [2.74, 2.86, 2.87, 2.87, 2.88, 2.88, 2.9, 2.9, 2.95, 2.97, 2.97]}, "next_atom_beyond_those_A": 3.99, "Voronoi_volume_A3": 17.8}, "nearest_atom_to_that_site_now_A": 2.5, "Si_to_that_A": 3.97, "over_the_lowest_form_eV": {"r²SCAN": 0.04}}, {"form": "C", "Si": {"height_A": 1.47, "neighbours_A": {"Ag": [2.65, 2.75, 2.75, 2.78, 2.78, 2.8, 2.83, 2.87, 2.99, 3.05, 3.06]}, "next_atom_beyond_those_A": 3.96, "Voronoi_volume_A3": 16.8, "from_the_nearest_Ag_site_A": 0.1, "Bader_charge_e": 0.05}, "emptiest_Ag_site_before_it_was_emptied": {"height_A": 1.37, "neighbours_A": {"Ag": [2.74, 2.86, 2.87, 2.87, 2.88, 2.88, 2.9, 2.9, 2.95, 2.97, 2.97]}, "next_atom_beyond_those_A": 3.99, "Voronoi_volume_A3": 17.8}, "nearest_atom_to_that_site_now_A": 2.52, "Si_to_that_A": 5.77, "over_the_lowest_form_eV": {"r²SCAN": 0.1}}, {"form": "D", "Si": {"height_A": 2.53, "neighbours_A": {"Ag": [2.73, 2.78, 2.81, 2.85, 2.85, 2.87, 2.88, 2.89, 2.89, 2.91, 2.95]}, "next_atom_beyond_those_A": 4.11, "Voronoi_volume_A3": 17.5, "from_the_nearest_Ag_site_A": 0.02, "Bader_charge_e": -0.0}, "emptiest_Ag_site_before_it_was_emptied": {"height_A": 1.37, "neighbours_A": {"Ag": [2.74, 2.86, 2.87, 2.87, 2.88, 2.88, 2.9, 2.9, 2.95, 2.97, 2.97]}, "next_atom_beyond_those_A": 3.99, "Voronoi_volume_A3": 17.8}, "nearest_atom_to_that_site_now_A": 2.52, "Si_to_that_A": 2.88, "over_the_lowest_form_eV": {"r²SCAN": 0.12}}, {"form": "E", "Si": {"height_A": 1.46, "neighbours_A": {"Ag": [2.64, 2.74, 2.74, 2.74, 2.76, 2.78, 2.85, 2.94, 2.95, 3.04]}, "next_atom_beyond_those_A": 3.99, "Voronoi_volume_A3": 17.5, "from_the_nearest_Ag_site_A": 0.12, "Bader_charge_e": 0.05}, "emptiest_Ag_site_before_it_was_emptied": {"height_A": 2.52, "neighbours_A": {"Ag": [2.86, 2.87, 2.87, 2.9, 2.9, 2.92, 2.92, 2.92, 2.92, 2.93, 2.94, 2.94]}, "next_atom_beyond_those_A": 4.07, "Voronoi_volume_A3": 17.4}, "nearest_atom_to_that_site_now_A": 2.71, "Si_to_that_A": 2.91, "over_the_lowest_form_eV": {"r²SCAN": 0.13}}, {"form": "F", "Si": {"height_A": 0.94, "neighbours_A": {"Ag": [2.54, 2.61, 2.61, 2.66, 2.7, 2.86, 2.86]}, "next_atom_beyond_those_A": 3.59, "Voronoi_volume_A3": 19.7, "from_the_nearest_Ag_site_A": 1.54, "Bader_charge_e": 0.15}, "emptiest_Ag_site_before_it_was_emptied": {"height_A": 1.37, "neighbours_A": {"Ag": [2.74, 2.86, 2.87, 2.87, 2.88, 2.88, 2.9, 2.9, 2.95, 2.97, 2.97]}, "next_atom_beyond_those_A": 3.99, "Voronoi_volume_A3": 17.8}, "nearest_atom_to_that_site_now_A": 1.54, "Si_to_that_A": 1.54, "over_the_lowest_form_eV": {"r²SCAN": 0.17}}, {"form": "G", "Si": {"height_A": 2.51, "neighbours_A": {"Ag": [2.75, 2.76, 2.78, 2.83, 2.84, 2.88, 2.89, 2.89, 2.89, 2.9, 2.9]}, "next_atom_beyond_those_A": 4.11, "Voronoi_volume_A3": 17.2, "from_the_nearest_Ag_site_A": 0.01, "Bader_charge_e": 0.01}, "emptiest_Ag_site_before_it_was_emptied": {"height_A": 3.82, "neighbours_A": {"Ag": [2.88, 2.88, 2.88, 2.89, 2.89, 2.89, 2.89, 2.9, 2.9, 2.92, 2.92, 2.93]}, "next_atom_beyond_those_A": 4.07, "Voronoi_volume_A3": 17.2}, "nearest_atom_to_that_site_now_A": 2.74, "Si_to_that_A": 2.94, "over_the_lowest_form_eV": {"r²SCAN": 0.17}}, {"form": "H", "Si": {"height_A": 2.51, "neighbours_A": {"Ag": [2.74, 2.76, 2.8, 2.82, 2.84, 2.87, 2.87, 2.89, 2.9, 2.93, 2.93]}, "next_atom_beyond_those_A": 4.1, "Voronoi_volume_A3": 17.3, "from_the_nearest_Ag_site_A": 0.06, "Bader_charge_e": 0.0}, "emptiest_Ag_site_before_it_was_emptied": {"height_A": 3.82, "neighbours_A": {"Ag": [2.88, 2.88, 2.88, 2.89, 2.89, 2.89, 2.89, 2.9, 2.9, 2.92, 2.92, 2.93]}, "next_atom_beyond_those_A": 4.07, "Voronoi_volume_A3": 17.2}, "nearest_atom_to_that_site_now_A": 2.7, "Si_to_that_A": 2.98, "over_the_lowest_form_eV": {"r²SCAN": 0.19}}, {"form": "I", "Si": {"height_A": 1.4, "neighbours_A": {"Ag": [2.76, 2.8, 2.8, 2.84, 2.85, 2.86, 2.86, 2.87, 2.9, 2.9]}, "next_atom_beyond_those_A": 4.02, "Voronoi_volume_A3": 19.0, "from_the_nearest_Ag_site_A": 0.08, "Bader_charge_e": 0.02}, "emptiest_Ag_site_before_it_was_emptied": {"height_A": 1.37, "neighbours_A": {"Ag": [2.74, 2.86, 2.87, 2.87, 2.88, 2.88, 2.9, 2.9, 2.95, 2.97, 2.97]}, "next_atom_beyond_those_A": 3.99, "Voronoi_volume_A3": 17.8}, "nearest_atom_to_that_site_now_A": 2.77, "Si_to_that_A": 2.77, "over_the_lowest_form_eV": {"r²SCAN": 0.23}}], "lowest_form_over_the_lowest_state_of_Si_here_eV": {"r²SCAN": 0.65, "PBEsol": 0.78, "RPBE": 0.5}, "main_hops": [{"hop": 1, "between_forms": ["B", "F"], "atoms_that_move_A": [["Ag", 2.29], ["Si", 1.5]], "Si_at_the_top": {"height_A": 1.44, "neighbours_A": {"Ag": [2.6, 2.69, 2.73, 2.76, 2.79, 2.79, 2.83, 2.97, 3.03, 3.06, 3.35]}, "next_atom_beyond_those_A": 3.98, "Voronoi_volume_A3": 17.1, "Bader_charge_e": 0.06}, "top_over_its_two_ends_eV": {"r²SCAN": [0.22, 0.09]}, "top_over_the_lowest_form_eV": {"r²SCAN": 0.26}}, {"hop": 2, "between_forms": ["B", "I"], "atoms_that_move_A": [["Ag", 2.88]], "Ag_at_the_top": {"height_A": 1.17, "neighbours_A": {"Ag": [2.73, 2.73, 2.75, 2.75, 2.98, 3.01, 3.15], "Si": [3.01]}, "next_atom_beyond_those_A": 3.46, "Voronoi_volume_A3": 21.0, "Bader_charge_e": 0.03}, "top_over_its_two_ends_eV": {"r²SCAN": [0.41, 0.21]}, "top_over_the_lowest_form_eV": {"r²SCAN": 0.45}}, {"hop": 3, "between_forms": ["D", "E"], "atoms_that_move_A": [["Si", 2.92]], "Si_at_the_top": {"height_A": 1.75, "neighbours_A": {"Ag": [2.5, 2.52, 2.56, 2.61]}, "next_atom_beyond_those_A": 2.91, "Voronoi_volume_A3": 20.5, "Bader_charge_e": 0.19}, "top_over_its_two_ends_eV": {"r²SCAN": [0.38, 0.37]}, "top_over_the_lowest_form_eV": {"r²SCAN": 0.5}}, {"hop": 4, "between_forms": ["one that isn't listed", "one that isn't listed"], "atoms_that_move_A": [["Ag", 2.78]], "Ag_at_the_top": {"height_A": 1.3, "neighbours_A": {"Si": [2.53], "Ag": [2.73, 2.76, 2.81, 3.06, 3.13, 3.19, 3.27]}, "next_atom_beyond_those_A": 3.58, "Voronoi_volume_A3": 22.4, "Bader_charge_e": 0.0}, "top_over_the_lowest_form_eV": {"r²SCAN": 0.53}}, {"hop": 5, "between_forms": ["one that isn't listed", "H"], "atoms_that_move_A": [["Ag", 2.57]], "Ag_at_the_top": {"height_A": 2.54, "neighbours_A": {"Si": [2.52], "Ag": [2.68, 2.71, 2.78, 2.98, 3.05]}, "next_atom_beyond_those_A": 3.32, "Voronoi_volume_A3": 21.6, "Bader_charge_e": -0.02}, "top_over_the_lowest_form_eV": {"r²SCAN": 0.53}}, {"hop": 6, "between_forms": ["G", "D"], "atoms_that_move_A": [["Ag", 2.65]], "Ag_at_the_top": {"height_A": 2.59, "neighbours_A": {"Si": [2.51], "Ag": [2.68, 2.72, 2.77, 2.99, 2.99]}, "next_atom_beyond_those_A": 3.36, "Voronoi_volume_A3": 21.6, "Bader_charge_e": -0.02}, "top_over_its_two_ends_eV": {"r²SCAN": [0.37, 0.42]}, "top_over_the_lowest_form_eV": {"r²SCAN": 0.54}}, {"hop": 7, "between_forms": ["G", "H"], "atoms_that_move_A": [["Ag", 2.79], ["Ag", 2.77]], "Ag_at_the_top": {"height_A": 4.18, "neighbours_A": {"Si": [2.55], "Ag": [2.67, 2.72, 2.78, 2.93, 3.04]}, "next_atom_beyond_those_A": 3.3, "Voronoi_volume_A3": 21.6, "Bader_charge_e": -0.01}, "top_over_its_two_ends_eV": {"r²SCAN": [0.4, 0.39]}, "top_over_the_lowest_form_eV": {"r²SCAN": 0.58}}], "lowest_route_along_[1-10]": {"hops_in_a_repeat": 4, "repeat_A": {"[1-10]": 2.9, "[33-2]": 0.0}, "highest_hop": 2, "migration_barrier_eV": {"r²SCAN": 0.45, "PBEsol": 0.49, "RPBE": 0.4}}, "lowest_route_along_[33-2]": {"hops_in_a_repeat": 8, "repeat_A": {"[1-10]": 1.45, "[33-2]": 4.81}, "highest_hop": 7, "migration_barrier_eV": {"r²SCAN": 0.58, "PBEsol": 0.68, "RPBE": 0.49}}}, {"defect": "Si as an interstitial, or on a site beside an interstitial Ag atom", "searched": {"PET-MAD": {"starts": 102, "forms": 11, "paths": 99}, "r²SCAN": {"forms": 2, "paths": 3, "further_tops_looked_at": 16}}, "forms": [{"form": "A", "Si": {"height_A": 0.0, "neighbours_A": {"Ag": [2.44, 2.44, 2.44, 2.44, 2.45, 2.45, 2.78, 2.79, 3.13]}, "next_atom_beyond_those_A": 4.1, "Voronoi_volume_A3": 13.1, "from_the_nearest_Ag_site_A": 2.19, "Bader_charge_e": 0.39}, "over_the_lowest_form_eV": {"r²SCAN": 0.0}}, {"form": "B", "Si": {"height_A": 0.02, "neighbours_A": {"Ag": [2.34, 2.44, 2.44, 2.62, 2.65, 2.66, 2.92, 2.96]}, "next_atom_beyond_those_A": 3.51, "Voronoi_volume_A3": 15.1, "from_the_nearest_Ag_site_A": 0.95, "Bader_charge_e": 0.35}, "Ag_atom_farthest_off_a_site": {"height_A": 0.0, "neighbours_A": {"Si": [2.34], "Ag": [2.6, 2.62, 2.63, 2.79, 2.8, 2.83, 2.83]}, "next_atom_beyond_those_A": 3.48, "Voronoi_volume_A3": 16.1, "from_the_nearest_Ag_site_A": 1.42}, "Si_to_that_A": 2.34, "host_atoms_well_off_their_sites": 1, "over_the_lowest_form_eV": {"r²SCAN": 0.82}}], "lowest_form_over_the_lowest_state_of_Si_here_eV": {"r²SCAN": 0.38, "PBEsol": 0.49, "RPBE": 0.21}, "main_hops": [{"hop": 1, "between_forms": ["B", "B"], "atoms_that_move_A": [["Si", 2.1], ["Ag", 1.46], ["Ag", 1.46]], "Si_at_the_top": {"height_A": 0.02, "neighbours_A": {"Ag": [2.34, 2.34, 2.43, 2.44, 2.62, 2.64]}, "next_atom_beyond_those_A": 3.65, "Voronoi_volume_A3": 15.7, "Bader_charge_e": 0.53}, "top_over_its_two_ends_eV": {"r²SCAN": [0.31, 0.31]}, "top_over_the_lowest_form_eV": {"r²SCAN": 1.13}}, {"hop": 2, "between_forms": ["A", "A"], "atoms_that_move_A": [["Si", 5.03]], "Si_at_the_top": {"height_A": 1.03, "neighbours_A": {"Ag": [2.3, 2.32, 2.43, 2.56, 2.6, 2.71]}, "next_atom_beyond_those_A": 3.1, "Voronoi_volume_A3": 14.9, "Bader_charge_e": 0.49}, "top_over_its_two_ends_eV": {"r²SCAN": [1.23, 1.23]}, "top_over_the_lowest_form_eV": {"r²SCAN": 1.23}}], "lowest_route_along_[1-10]": {"hops_in_a_repeat": 2, "repeat_A": {"[1-10]": 2.9, "[33-2]": 0.0}, "highest_hop": 1, "migration_barrier_eV": {"r²SCAN": 1.13, "PBEsol": 1.33, "RPBE": 1.01}}, "lowest_route_along_[33-2]": {"hops_in_a_repeat": 1, "repeat_A": {"[1-10]": 1.45, "[33-2]": 4.81}, "highest_hop": 2, "migration_barrier_eV": {"r²SCAN": 1.23, "PBEsol": 1.4, "RPBE": 1.1}}}], "result": {"in the perfect crystal": {"carried_in_r²SCAN_by": "Si in place of Ag, with one Ag vacancy", "activation_energy_eV": {"r²SCAN": 1.16, "PBEsol": 1.36, "RPBE": 0.97}}, "along [1-10]": {"carried_in_r²SCAN_by": "Si in place of Ag, with one Ag vacancy", "activation_energy_eV": {"r²SCAN": 1.09, "PBEsol": 1.26, "RPBE": 0.9}}, "along [33-2]": {"carried_in_r²SCAN_by": "Si in place of Ag, with one Ag vacancy", "activation_energy_eV": {"r²SCAN": 1.22, "PBEsol": 1.46, "RPBE": 0.99}}, "segregation_energy_eV_negative_if_bound": {"r²SCAN": -0.06, "PBEsol": -0.12, "RPBE": -0.05}, "easiest_top_over_the_lowest_state_in_the_perfect_crystal_eV": {"r²SCAN": 1.04, "PBEsol": 1.15, "RPBE": 0.85}, "easiest_direction_less_the_perfect_crystal_eV": {"r²SCAN": -0.07, "PBEsol": -0.1, "RPBE": -0.07}, "agreement": "The methods agree on the sign. In r²SCAN, PBEsol and RPBE the activation energy is lower along the boundary. They span 0.03 eV, or 30% of the largest.", "with_the_segregation_energy_counted": {"about": "That difference plus the segregation energy is the change in the activation energy of the flux of Si, while it's dilute and in equilibrium with the perfect crystal. A strongly bound one soon fills its sites, and then gains less.", "easiest_direction_less_the_perfect_crystal_eV": {"r²SCAN": -0.12, "PBEsol": -0.21, "RPBE": -0.13}, "agreement": "The methods agree on the sign. In r²SCAN, PBEsol and RPBE that flux has a lower activation energy along the boundary. They span 0.09 eV, or 43% of the largest."}, "log10_rates": {"about": "The common logarithm of (kT/h) exp(−E/kT), per second, with that activation energy as E. The prefactor is assumed, and entropies and correlation are left out, so it may be off by a few powers of ten.", "at_100_C": {"easiest direction": {"r²SCAN": -1.8, "PBEsol": -4.1, "RPBE": 0.7, "spread": 4.8}, "perfect crystal": {"r²SCAN": -2.8, "PBEsol": -5.5, "RPBE": -0.2, "spread": 5.3}}, "at_400_C": {"easiest direction": {"r²SCAN": 5.0, "PBEsol": 3.7, "RPBE": 6.4, "spread": 2.7}, "perfect crystal": {"r²SCAN": 4.5, "PBEsol": 3.0, "RPBE": 5.9, "spread": 2.9}}}}, "structures": {"of": "Si in place of Ag, with one Ag vacancy, at the boundary, relaxed in r²SCAN", "cell_A": [[7.2568, 4.8136, 0.0], [-7.2568, 4.8136, 0.0], [0.0, 0.0, 27.5464]], "boundary_at_z_A": 13.77, "symbols": "Ag Ag Ag Ag Ag Ag Ag Ag Ag Ag Ag Ag Ag Ag Ag Ag Ag Ag Ag Ag Ag Ag Ag Ag Ag Ag Ag Ag Ag Ag Ag Ag Ag Ag Ag Ag Ag Ag Ag Ag Ag Ag Ag Ag Ag Ag Ag Ag Ag Ag Ag Ag Ag Ag Ag Ag Ag Ag Ag Ag Ag Ag Ag Ag Ag Ag Ag Ag Ag Ag Ag Ag Ag Ag Ag Ag Ag Ag Ag Ag Ag Ag Ag Ag Ag Ag Ag Ag Ag Ag Ag Ag Ag Ag Ag Ag Ag Ag Ag Ag Ag Ag Ag Ag Ag Ag Ag Ag Si", "lowest_form_A": [[-0.73, 7.23, 0.0], [-2.18, 5.03, 1.37], [-2.18, 5.03, 26.18], [2.18, 7.23, 0.0], [0.73, 5.03, 1.37], [0.73, 5.03, 26.18], [3.63, 2.42, 0.0], [2.18, 0.22, 1.37], [2.18, 0.22, 26.18], [5.08, 7.23, 0.0], [3.63, 5.03, 1.37], [3.63, 5.03, 26.18], [7.98, 7.23, 0.0], [6.53, 5.03, 1.37], [6.53, 5.03, 26.18], [-2.18, 7.64, 2.53], [-3.63, 5.45, 3.83], [-0.73, 8.07, 5.04], [-2.18, 5.88, 6.32], [-2.17, 8.49, 7.54], [-3.64, 6.3, 8.8], [-0.7, 8.93, 10.11], [-2.19, 6.77, 11.3], [-3.65, 7.14, 13.78], [-2.17, 9.41, 14.92], [-2.18, 6.81, 16.27], [-0.73, 9.0, 17.48], [-3.63, 6.36, 18.76], [-2.17, 8.54, 20.01], [-2.17, 5.92, 21.24], [-0.72, 8.09, 22.51], [-3.63, 5.47, 23.72], [-2.17, 7.65, 25.02], [0.72, 7.64, 2.54], [-0.73, 5.46, 3.84], [2.17, 8.07, 5.05], [0.72, 5.89, 6.31], [0.71, 8.5, 7.56], [-0.73, 6.32, 8.81], [2.16, 8.91, 10.02], [0.76, 6.76, 11.29], [-0.72, 7.22, 13.72], [0.75, 9.43, 14.95], [0.73, 6.83, 16.24], [2.16, 8.97, 17.55], [-0.72, 6.37, 18.75], [0.72, 8.54, 20.01], [0.73, 5.92, 21.24], [2.17, 8.09, 22.51], [-0.72, 5.47, 23.72], [0.72, 7.65, 25.01], [2.18, 2.83, 2.53], [0.72, 0.64, 3.83], [3.63, 3.25, 5.04], [2.17, 1.06, 6.3], [2.18, 3.68, 7.53], [0.71, 1.48, 8.8], [3.64, 4.1, 9.99], [2.12, 1.88, 11.29], [2.25, 4.54, 12.42], [0.74, 2.44, 13.79], [2.17, 4.6, 15.16], [2.17, 1.96, 16.28], [3.66, 4.16, 17.54], [0.72, 1.54, 18.77], [2.19, 3.73, 20.03], [2.18, 1.1, 21.25], [3.64, 3.28, 22.51], [0.73, 0.66, 23.72], [2.18, 2.84, 25.01], [3.63, 7.64, 2.54], [2.18, 5.46, 3.83], [5.08, 8.07, 5.04], [3.63, 5.87, 6.3], [3.62, 8.49, 7.52], [2.18, 6.3, 8.79], [5.07, 8.92, 9.99], [3.65, 6.73, 11.28], [3.6, 9.36, 12.41], [2.18, 7.2, 13.77], [3.63, 9.39, 15.14], [3.65, 6.78, 16.28], [5.08, 8.98, 17.58], [2.18, 6.36, 18.76], [3.62, 8.54, 20.03], [3.63, 5.91, 21.25], [5.08, 8.09, 22.52], [2.18, 5.47, 23.72], [3.63, 7.65, 25.02], [6.53, 7.64, 2.53], [5.08, 5.46, 3.83], [7.98, 8.07, 5.04], [6.54, 5.88, 6.3], [6.53, 8.5, 7.52], [5.1, 6.31, 8.77], [7.97, 8.89, 9.99], [6.54, 6.65, 11.36], [6.56, 9.38, 12.39], [5.08, 7.22, 13.77], [6.53, 9.43, 15.14], [6.54, 6.78, 16.26], [7.99, 8.98, 17.58], [5.09, 6.35, 18.77], [6.53, 8.54, 20.04], [6.53, 5.91, 21.26], [7.99, 8.09, 22.51], [5.08, 5.47, 23.72], [6.53, 7.65, 25.02], [-2.22, 9.35, 12.31]], "top_of_the_easiest_route_A": [[-0.73, 7.23, 0.0], [-2.18, 5.03, 1.37], [-2.18, 5.03, 26.18], [2.18, 7.23, 0.0], [0.73, 5.03, 1.37], [0.73, 5.03, 26.18], [3.63, 2.42, 0.0], [2.18, 0.22, 1.37], [2.18, 0.22, 26.18], [5.08, 7.23, 0.0], [3.63, 5.03, 1.37], [3.63, 5.03, 26.18], [7.98, 7.23, 0.0], [6.53, 5.03, 1.37], [6.53, 5.03, 26.18], [-2.17, 7.64, 2.53], [-3.61, 5.45, 3.83], [-0.7, 8.06, 5.03], [-2.14, 5.87, 6.3], [-2.13, 8.48, 7.52], [-3.59, 6.29, 8.78], [-0.68, 8.89, 10.04], [-2.14, 6.73, 11.26], [-3.6, 7.22, 13.79], [-0.29, 9.43, 14.94], [-2.21, 6.86, 16.25], [-0.8, 9.01, 17.61], [-3.68, 6.39, 18.76], [-2.22, 8.55, 20.06], [-2.21, 5.93, 21.25], [-0.75, 8.1, 22.53], [-3.64, 5.48, 23.72], [-2.19, 7.65, 25.02], [0.74, 7.64, 2.53], [-0.71, 5.45, 3.83], [2.2, 8.06, 5.03], [0.76, 5.87, 6.3], [0.76, 8.48, 7.53], [-0.68, 6.29, 8.78], [2.24, 8.89, 9.99], [0.81, 6.68, 11.26], [0.84, 9.31, 12.46], [-0.72, 7.02, 13.69], [0.66, 6.87, 16.23], [2.06, 9.01, 17.53], [-0.77, 6.39, 18.76], [0.69, 8.55, 20.05], [0.69, 5.93, 21.25], [2.15, 8.11, 22.53], [-0.74, 5.48, 23.72], [0.71, 7.65, 25.02], [2.19, 2.83, 2.53], [0.74, 0.63, 3.83], [3.66, 3.24, 5.03], [2.21, 1.06, 6.3], [2.23, 3.67, 7.52], [0.76, 1.46, 8.79], [3.7, 4.1, 10.01], [2.21, 1.89, 11.29], [2.3, 4.52, 12.44], [0.76, 2.35, 13.82], [2.12, 4.6, 15.17], [2.12, 1.96, 16.28], [3.6, 4.18, 17.55], [0.69, 1.57, 18.81], [2.14, 3.75, 20.05], [2.15, 1.12, 21.26], [3.6, 3.29, 22.53], [0.71, 0.67, 23.73], [2.17, 2.84, 25.02], [3.64, 7.64, 2.53], [2.19, 5.45, 3.83], [5.11, 8.06, 5.03], [3.66, 5.87, 6.29], [3.67, 8.48, 7.51], [2.24, 6.28, 8.78], [5.14, 8.89, 9.97], [3.71, 6.69, 11.3], [3.74, 9.32, 12.43], [2.2, 7.18, 13.8], [3.54, 9.4, 15.14], [3.6, 6.78, 16.3], [5.0, 9.02, 17.58], [2.13, 6.39, 18.76], [3.58, 8.57, 20.04], [3.59, 5.94, 21.27], [5.05, 8.11, 22.52], [2.15, 5.48, 23.73], [3.62, 7.65, 25.02], [6.54, 7.64, 2.53], [5.1, 5.45, 3.82], [8.01, 8.06, 5.03], [6.57, 5.86, 6.29], [6.58, 8.48, 7.51], [5.13, 6.3, 8.76], [8.05, 8.87, 9.98], [6.57, 6.65, 11.31], [6.61, 9.27, 12.39], [5.11, 6.91, 13.84], [6.43, 9.37, 15.14], [6.47, 6.86, 16.4], [7.95, 9.02, 17.59], [5.02, 6.37, 18.81], [6.49, 8.56, 20.03], [6.5, 5.93, 21.27], [7.95, 8.11, 22.52], [5.06, 5.48, 23.73], [6.52, 7.66, 25.02], [-2.03, 9.26, 12.49]]}, "run_times": ["search for forms and paths on the learned potential PET-MAD, 21 runs (107 to 111 atoms): 2 to 1,102 s each on 8 vCPUs (AMD EPYC, Intel Xeon).", "search for forms and paths on the learned potential PET-MAD, 2 runs (109 to 111 atoms): 314 to 701 s each on 16 vCPUs (Intel Xeon).", "force constants on the learned potential PET-MAD, from which DFT's optimiser starts, 15 runs (109 to 111 atoms): 28 to 149 s each on 8 vCPUs (AMD EPYC, Intel Xeon).", "r²SCAN relaxations of forms, paths and saddles in the DFT code, 18 runs (109 to 111 atoms): 9 to 110 s each on one H100.", "r²SCAN single point, with a search for lower electronic states, in the DFT code, 30 runs (107 to 111 atoms): 31 to 42 s each on one H100.", "PBEsol stresses of the perfect crystal, for its lattice, in the DFT code (1 atoms): 7 s on 16 vCPUs (AMD EPYC).", "PBEsol single point, with a search for lower electronic states, in the DFT code, 17 runs (107 to 111 atoms): 18 to 28 s each on one H100.", "RPBE stresses of the perfect crystal, for its lattice, in the DFT code (1 atoms): 5 s on 16 vCPUs (AMD EPYC).", "RPBE single point, with a search for lower electronic states, in the DFT code, 17 runs (107 to 111 atoms): 13 to 28 s each on one H100.", "r²SCAN relaxations of forms, paths and saddles in the DFT code, 12 runs (107 to 109 atoms): 116 to 846 s each on 8 vCPUs (AMD EPYC 9755).", "r²SCAN single point, with a search for lower electronic states, in the DFT code (108 atoms): 186 s on 16 vCPUs (AMD EPYC).", "PBEsol single point, with a search for lower electronic states, in the DFT code (108 atoms): 62 s on 16 vCPUs (AMD EPYC).", "RPBE single point, with a search for lower electronic states, in the DFT code (108 atoms): 65 s on 16 vCPUs (AMD EPYC)."]}